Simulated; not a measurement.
{"formula": "MnCo6As4", "space_group": "P-6m2", "property": "relaxed structure and formation energy", "method": {"name": "r²SCAN", "program": "dft", "known_error": "On magnetic metals in our tests, it missed measured formation enthalpies by 0.08 eV per atom and volumes by 2% on average. Its competing phases and elements may have used any of our builds. Put on one zero, their energies agreed within 0.13 meV per atom in nine of ten, but about one magnetic run in fifty ended in another state."}, "notes": ["A learned potential took the relaxation's first steps, and DFT finished it. No distortion of lower symmetry was looked for, except any that an order of spins or orbitals brings, so the crystal may be unstable against one.", "The hull is built from a list of measured and predicted phases of these elements, in the same method. Most of those were relaxed by a learned potential and then loosely by DFT, which in a few left the potential's cell as it was.", "In our tests the cohesive energies of 22 transition metals missed by 0.4 eV per atom on average, and a compound carries its elements' errors in proportion.", "The states at the Fermi level are averaged over about 0.1 eV.", "A label such as Co1 counts that element's sites, in the structure's order.", "Our list of phases has no other structure of this formula, so none was compared.", "r²SCAN puts the magnetic metals Cr, Fe and Co too low in energy beside many of their compounds, so one that has been made can seem unstable, most of all where that element is among its competing phases. In our tests, the formation energies of CoSb, Co₂P, Zr₂Co, HfCo₂, FeGe, FeSi and Cr₃Si lay about 0.1 to 0.2 eV per atom above measured ones, but those of Pt's alloys with Cr or Fe (CrPt₃, FePt, FePt₃ and Fe₃Pt) lay about as far below.", "A non-collinear magnetic order, of which none was calculated, may be lower.", "r²SCAN can give a metal moments that are too large, or that the real one lacks, and can choose the wrong order."], "caution": "Some of these results are doubtful; see the notes after them.", "values": {"formation_energy_eV_per_atom": -0.126, "energy_above_hull_meV_per_atom": 78, "cohesive_energy_eV_per_atom": 4.04, "band_gap_eV": 0.0, "states_at_fermi_level_per_eV_per_atom": 0.42, "unenhanced_sommerfeld_coefficient_mJ_per_K2_per_mol_of_atoms": 0.99, "density_g_per_cm3": 8.46, "volume_Å3_per_atom": 12.64, "magnetic_order": "ferromagnetic", "kind_of_order_is_decided_in_this_method": false, "net_moment_μB_per_formula_unit": 7.52, "dimensions_of_bonding": 3, "is_polar": false, "nearest_neighbours_Å": {"Co–As": 2.26, "Mn–As": 2.77}, "neighbours": {"Mn": "6 As at 2.77 Å and 6 Co at 2.92 Å [MnAs₆ trigonal prism]", "Co1": "5 As (1 at 2.38 and 4 at 2.41 Å) and 6 Co (2 at 2.69 and 4 at 2.72 Å)", "Co2": "4 As (2 at 2.26 and 2 at 2.35 Å), 6 Co (4 at 2.72 and 2 at 2.74 Å) and 2 Mn at 2.92 Å [CoAs₄ tetrahedron, angles 95 to 112°]", "As1": "9 Co (6 at 2.35 and 3 at 2.38 Å)", "As2": "6 Co (2 at 2.26 and 4 at 2.41 Å) and 2 Mn at 2.77 Å"}, "shortest_distances_of_other_pairs_Å": {"Mn–Mn": 3.47}, "lowest_mixture_of_other_formulas": [{"formula": "CoAs2", "space_group": "P2_1/c", "share_of_atoms": 0.409, "formation_energy_eV_per_atom": -0.277, "structure_is_from": "the Materials Project"}, {"formula": "Co", "share_of_atoms": 0.318}, {"formula": "MnCoAs", "space_group": "P4/nmm", "share_of_atoms": 0.273, "formation_energy_eV_per_atom": -0.332, "structure_is_by_analogy": true}], "energy_above_that_mixture_meV_per_atom": 78}, "structure": {"cell": {"a": 6.803, "c": 3.469}, "sites": [["Mn", "1a", 0, 0, 0], ["Co", "3j", 0.5349, 0.4651, 0], ["Co", "3k", 0.1989, 0.8011, 0.5], ["As", "1c", "1/3", "2/3", 0], ["As", "3k", 0.8168, 0.1832, 0.5]], "relaxed_in": "r²SCAN", "before_relaxation": {"source": "a calculated one from the Alexandria database", "space_group": "P-6m2", "cell": {"a": 6.848, "c": 3.46}, "sites": [["Mn", "1a", 0, 0, 0], ["Co", "3j", 0.5354, 0.4646, 0], ["Co", "3k", 0.1971, 0.8029, 0.5], ["As", "1c", "1/3", "2/3", 0], ["As", "3k", 0.8157, 0.1843, 0.5]]}}, "notes_on_the_results": {"notes": ["Through its 6 As, Mn shares faces with 2 Mn, edges with 12 Co, and corners with 12 Co. Through its 5 As, Co1 shares edges with 2 Mn and 8 Co, and corners with 4 Mn and 12 Co (Co–As–Co 120 to 133°). Through its 4 As, Co2 shares edges with 2 Mn and 6 Co, and corners with 14 Co (Co–As–Co 95 to 141°).", "The formation energy is relative to antiferromagnetic δ-Mn (lower in r²SCAN than its usual form), ferromagnetic fcc Co (lower in r²SCAN than its usual form) and black As (not its usual form).", "The relaxed crystal is itself among the listed phases, one from Alexandria.", "The magnetic order is undecided, since the lowest states are too close to rank with confidence."]}, "run_times": {"relaxation_and_ground_state": ["The learned potential PET-OMat, first guess at the structure, which DFT may not use (11 atoms): 13 s on 4 vCPUs (AMD EPYC).", "r²SCAN single point, 6 runs (11 atoms, spin-polarised): from 19 s (112 k-points) to 38 s (396 k-points, light settings) on 4 vCPUs (AMD EPYC), summing to 3.1 min.", "r²SCAN single point, 8 runs (spin-polarised): from 19 s (22 atoms, 6×6×6 k-mesh, light settings) to 58 s (22 atoms, 448 k-points) on 16 vCPUs (AMD EPYC), summing to 4.3 min.", "r²SCAN relaxation, 3 runs (spin-polarised): from 15 s (11 atoms, 396 k-points, 5 steps) to 91 s (22 atoms, 6×6×6 k-mesh, 6 steps) on 16 vCPUs (AMD EPYC), summing to 2.7 min.", "r²SCAN single point with band energies (11 atoms, 896 k-points, bands at 158 k-points, spin-polarised): 37 s on 16 vCPUs (AMD EPYC).", "Together these used 2.2 vCPU-hours."]}}